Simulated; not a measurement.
{"formula": "Fe2Pd8Ag", "space_group": "C2/m", "property": "Bader charges", "method": {"name": "r²SCAN, with Bader's analysis of the density", "program": "our DFT code", "known_error": "In our tests on over 100 crystals, our DFT code's and VASP's mean charges of an element differed by 0.01 e in the median, and by about 0.3 e at most, in perchlorates, where our DFT code's match a calculation with all the electrons."}, "notes": ["Sites are numbered by element in the order of the structure's list, and are given only where an element's atoms differ by 0.05 e or more.", "A Bader charge is not an oxidation state: in a salt it's usually smaller, and in an alloy it also counts how the atoms share the space.", "Our own script averages the atoms' charges, and gives any maximum of the density on a bond between two like atoms of a non-metal or metalloid to those atoms.", "Electrons between the atoms, as in an electride, count as an atom's unless the density has a maximum there.", "The remaining notes are on the crystal's structure and ground state.", "r²SCAN puts the magnetic metals Cr, Fe and Co too low in energy beside many of their compounds, so one that has been made can seem unstable, most of all where that element is among its competing phases.", "r²SCAN can give a metal moments that are too large, or that the real one lacks, and can choose the wrong order."], "structure": {"cell": {"a": 13.851, "b": 3.942, "c": 6.235, "beta": 107.12}, "sites": [["Fe", "4i", 0.2756, 0, 0.3474], ["Pd", "4i", 0.1015, 0, 0.4666], ["Pd", "4i", 0.1824, 0, 0.9174], ["Pd", "4i", 0.3526, 0, 0.7911], ["Pd", "4i", 0.4533, 0, 0.2754], ["Ag", "2a", 0, 0, 0]], "relaxed_in": "r²SCAN", "starting_structure": "a calculated one from the Alexandria database"}, "values": {"mean_charges_e": {"Fe": 0.83, "Pd": -0.22, "Ag": 0.12}, "charges_of_unlike_sites_e": {"Pd1": -0.25, "Pd2": -0.22, "Pd3": -0.27, "Pd4": -0.15}, "mean_basin_volumes_Å3": {"Fe": 10.5, "Pd": 15.8, "Ag": 15.3}}, "ground_state": {"method": "r²SCAN", "program": "our DFT code", "energy_above_hull_meV_per_atom": 20, "magnetic_order": "ferromagnetic"}, "run_times": {"this_property": ["Our DFT code, r²SCAN single point with Bader charges (11 atoms, 588 k-points, spin-polarised): 69 s on 16 vCPUs (AMD EPYC)."]}}